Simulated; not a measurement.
{"formula": "Sr2AlNbO6", "space_group": "Fm-3m", "property": "effective masses", "method": {"name": "r²SCAN without spin–orbit coupling or phonons, as the bare bands' conductivity masses, averaged over each edge's carriers at 300 K", "program": "The DFT code and BoltzTraP2 26.3.1", "known_error": "In our tests against HSE06 with spin–orbit coupling, r²SCAN's mean masses were 8% off for the electrons of 12 semiconductors and 13% off for the holes of nine, which were mostly too light."}, "notes": ["The distance to the next band is the least at one k-point, among the states within 0.1 eV of the edge.", "The remaining notes are on the crystal's structure and ground state.", "In a wide-gap oxide of Ti, V, Nb, Ta, Mo or W, the gap in r²SCAN is typically 0 to 15% below the measured edge of absorption, by our tests."], "structure": {"cell": {"a": 7.787}, "sites": [["Sr", "8c", 0.25, 0.25, 0.25], ["Al", "4a", 0, 0, 0], ["Nb", "4b", 0.5, 0.5, 0.5], ["O", "24e", 0.2455, 0, 0]], "relaxed_in": "r²SCAN", "starting_structure": "a calculated one from the Alexandria database"}, "values": {"electron_mass_mₑ": 1.2, "electron_density_of_states_mass_mₑ": 3.5, "effective_density_of_conduction_states_at_300_K_per_cm3": 1.7e+20, "conduction_bottom_at": "Γ", "distance_to_the_next_conduction_band_eV": 0.0, "hole_mass_mₑ": 1.8, "hole_density_of_states_mass_mₑ": 5.1, "effective_density_of_valence_states_at_300_K_per_cm3": 2.9e+20, "valence_top_at": "Γ", "distance_to_the_next_valence_band_eV": 0.0}, "ground_state": {"method": "r²SCAN", "program": "dft", "energy_above_hull_meV_per_atom": 0, "magnetic_order": "none"}, "notes_on_the_results": {"notes": ["Three bands meet at the conduction bottom.", "Three bands meet at the valence top.", "The remaining notes are on the crystal's structure and ground state.", "The crystal's relaxation began in space group I4/m with 10 atoms in the primitive cell, and ended within 0.03 Å of the higher symmetry of space group Fm-3m."]}, "run_times": {"this_property": ["r²SCAN single point with band energies, 2 runs (10 atoms, 4×4×4 k-mesh): 10 s (bands at 67 k-points) and 10 s (bands at 151 k-points) on 4 vCPUs (AMD EPYC).", "r²SCAN single point with band energies, 4 runs (10 atoms, 4×4×4 k-mesh): from 7 s (bands at 256 k-points) to 10 s (bands at 320 k-points) on 16 vCPUs (AMD EPYC), summing to 32 s.", "BoltzTraP2, band interpolation and Boltzmann transport (10 atoms, 6 bands, 731 irreducible k-points): 34 s on 4 vCPUs (Intel Xeon).", "Together these used 12 vCPU-minutes."]}}